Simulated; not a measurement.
{"formula": "Ti3SiO", "space_group": "Cmcm", "property": "surface energy and work function", "of": {"face": "(0 1 0)", "terminations": ["Ti, with 2 O at 0.52 Å beneath it as cut", "2 Ti, with Si at 1.07 Å beneath it as cut"]}, "method": {"name": "r²SCAN on a slab", "program": "dft", "known_error": "In our r²SCAN tests, work functions were 0.2 eV too low on average and up to 0.7 (37 faces of 16 crystals), and five elements' mean surface energies within 21% of measurement; compounds' are untested."}, "notes": ["The surface stress is rough: in our test on one face of a metal, it went from 0.8 to 1.9 N/m with the mesh and the thickness.", "The cut breaks 40.0 Ti–Ti (2.96 to 3.01 Å), 16.0 Ti–O (2.17 Å) and 8.0 Ti–Si (2.53 Å) bonds per nm², for the two new faces together.", "The slab's two sides differ, so its energy and stress are their means, and any pair of numbers is in the order of the terminations.", "The slab is bare and stoichiometric. A learned potential (PET-OMat) chose its cut and starting positions, from which r²SCAN relaxed it, with its middle held. A reconstruction may have been missed, and no other thickness was tried."], "values": {"mean_surface_energy_J_per_m2": 2.35, "work_function_eV": [2.99, 3.72], "mean_tensile_surface_stress_averaged_over_directions_N_per_m": 1.9, "outer_atoms_move_out_from_slab_middle_A": [{"Ti": -0.3}, {"Ti": -0.08}]}, "structure": {"cell": {"a": 3.15, "b": 10.365, "c": 7.94}, "sites": [["Ti", "4c", 0, 0.05, 0.25], ["Ti", "8f", 0, 0.3618, 0.0512], ["Si", "4c", 0, 0.7412, 0.25], ["O", "4a", 0, 0, 0]], "relaxed_in": "r²SCAN", "starting_structure": "a calculated one from the Alexandria database", "slab": {"atoms": 30, "thickness_A": 15.5, "surface_cell": {"a": 3.15, "b": 7.94, "gamma": 90.0}}}, "ground_state": {"method": "r²SCAN", "program": "dft", "energy_above_hull_meV_per_atom": 0, "magnetic_order": "none"}, "notes_on_the_results": {"notes": ["Another cut of this face gives 2.03 J/m²."]}, "run_times": {"this_property": ["The learned potential PET-OMat, first guess at the structure, which DFT may not use (10 atoms): 15 s on 4 vCPUs (AMD EPYC).", "The learned potential PET-OMat, screening and relaxations of candidate slabs, 3 runs (at most 112 atoms): from 41 s (1 face) to 3.6 min (13 faces) on 16 vCPUs (AMD EPYC), summing to 5.8 min.", "r²SCAN relaxation in a fixed cell, 2 runs (30 k-points, cell with vacuum, 5 steps): 45 s (50 atoms) and 93 s (60 atoms) on 16 vCPUs.", "r²SCAN single point, 3 runs: from 67 s (20 atoms, 819 k-points) to 2.2 min (50 atoms, 56 k-points, cell with vacuum) on 4 vCPUs (Intel Xeon), summing to 4.6 min.", "r²SCAN single point (60 atoms, 63 k-points, cell with vacuum): 76 s on 16 vCPUs (AMD EPYC).", "r²SCAN relaxation in a fixed cell, 2 runs (cell with vacuum, 5 steps): 49 s (30 atoms, 60 k-points) and 56 s (20 atoms, 84 k-points) on 16 vCPUs.", "r²SCAN single point, 4 runs: from 15 s (10 atoms, 1,638 k-points) to 46 s (30 atoms, 126 k-points, cell with vacuum) on 16 vCPUs (AMD EPYC), summing to 2.1 min.", "Together these used 3.9 vCPU-hours.", "These runs were for 4 cuts of its faces together."]}}